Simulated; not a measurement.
{"formula": "NbV2In", "space_group": "P4/mmm", "property": "relaxed structure and formation energy", "method": {"name": "r²SCAN", "program": "dft", "known_error": "On magnetic metals in our tests, it missed measured formation enthalpies by 0.08 eV per atom and volumes by 2% on average. Its competing phases and elements may have used any of our builds. Put on one zero, their energies agreed within 0.13 meV per atom in nine of ten, but about one magnetic run in fifty ended in another state."}, "notes": ["A learned potential took the relaxation's first steps, and DFT finished it. No distortion of lower symmetry was looked for, except any that an order of spins or orbitals brings, so the crystal may be unstable against one.", "The hull is built from a list of measured and predicted phases of these elements, in the same method. Most of those were relaxed by a learned potential and then loosely by DFT, which in a few left the potential's cell as it was.", "In our tests the cohesive energies of 22 transition metals missed by 0.4 eV per atom on average, and a compound carries its elements' errors in proportion.", "The states at the Fermi level are averaged over about 0.1 eV.", "The formation energy is relative to bcc Nb, bcc V and tetragonal In.", "r²SCAN can give a metal moments that are too large, or that the real one lacks, and can choose the wrong order.", "r²SCAN's large moments on V made several metals' volumes over 5% too large in our tests."], "structure": {"cell": {"a": 3.292, "c": 6.357}, "sites": [["Nb", "1a", 0, 0, 0], ["V", "2h", 0.5, 0.5, 0.2218], ["In", "1b", 0, 0, 0.5]], "relaxed_in": "r²SCAN", "before_relaxation": {"source": "a calculated one from the Alexandria database", "space_group": "P4/mmm", "cell": {"a": 3.285, "c": 6.24}, "sites": [["Nb", "1a", 0, 0, 0], ["V", "2h", 0.5, 0.5, 0.2175], ["In", "1b", 0, 0, 0.5]]}}, "values": {"formation_energy_eV_per_atom": -0.096, "energy_above_hull_meV_per_atom": 53, "cohesive_energy_eV_per_atom": 4.64, "band_gap_eV": 0.0, "states_at_fermi_level_per_eV_per_atom": 0.44, "unenhanced_sommerfeld_coefficient_mJ_per_K2_per_mol_of_atoms": 1.04, "density_g_per_cm3": 7.46, "volume_Å3_per_atom": 17.22, "magnetic_order": "antiferromagnetic", "kind_of_order_is_decided_in_this_method": true, "net_moment_μB_per_formula_unit": 0.0, "dimensions_of_bonding": 3, "is_polar": false, "nearest_neighbours_Å": {"Nb–V": 2.72, "V–In": 2.92}, "neighbours": {"Nb": "8 V at 2.72 Å, 2 In at 3.18 Å and 4 Nb at 3.29 Å", "V": "4 Nb at 2.72 Å, 5 V (1 at 2.82 and 4 at 3.29 Å) and 4 In at 2.92 Å", "In": "8 V at 2.92 Å, 2 Nb at 3.18 Å and 4 In at 3.29 Å"}, "lowest_mixture_of_other_formulas": [{"formula": "NbV2", "space_group": "P6_3/mmc", "share_of_atoms": 0.65, "formation_energy_eV_per_atom": -0.063, "structure_is_by_analogy": true}, {"formula": "V2In5", "space_group": "P4/mbm", "share_of_atoms": 0.233, "formation_energy_eV_per_atom": -0.106, "structure_is_by_analogy": true}, {"formula": "Nb2In5", "space_group": "P4/mbm", "share_of_atoms": 0.117, "formation_energy_eV_per_atom": -0.135, "structure_is_by_analogy": true}], "energy_above_that_mixture_meV_per_atom": -14}, "notes_on_the_results": {"notes": ["The crystal lies 53 meV per atom above another structure of this formula, one from our own calculations in space group Fm-3m. That structure has a formation energy of −0.149 eV per atom and 16.9 Å³ per atom, and is listed with 4 atoms in its primitive cell. On its own mesh of k-points, that structure's gap is 0.8 eV in r²SCAN (a full calculation may find another magnetic order, and a gap that differs by about 1 eV)."]}, "run_times": {"relaxation_and_ground_state": ["The learned potential PET-OMat, first guess at the structure, which DFT may not use (4 atoms): 10 s on 4 vCPUs (AMD EPYC).", "r²SCAN single point, 25 runs: from 5 s (4 atoms, 486 k-points, light settings) to 30 s (8 atoms, 640 k-points, spin-polarised) on 4 vCPUs (Intel Xeon), summing to 6.0 min.", "r²SCAN single point (16 atoms, 128 k-points, spin-polarised, light settings): 9 s on 16 vCPUs (AMD EPYC).", "r²SCAN relaxation, 4 runs (4 atoms, 512 k-points): from 10 s (5 steps) to 26 s (spin-polarised, 6 steps) on 4 vCPUs (Intel Xeon), summing to 71 s.", "r²SCAN relaxation, 2 runs: 15 s (8 atoms, 256 k-points, spin-polarised, 6 steps) and 18 s (4 atoms, 3,150 k-points, 5 steps) on 16 vCPUs (Intel Xeon).", "r²SCAN single point with band energies (8 atoms, 640 k-points, bands at 157 k-points, spin-polarised): 15 s on 16 vCPUs (Intel Xeon).", "Together these used 45 vCPU-minutes."]}}